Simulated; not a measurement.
{"formula": "Zn2NiF6", "space_group": "C2/m", "property": "lattice thermal conductivity", "of": {"temperature_K": 300}, "method": {"name": "harmonic phonons by finite displacements in r²SCAN+U", "program": "Our DFT code for the forces and phonopy 4.13 for the interpolation, with our own scripts for the force constants and sums", "known_error": "In our tests of r²SCAN, 11 of 136 crystals with a measured structure had an imaginary mode, and in 7 crystals whose lowest mode was at 20i to 73i cm⁻¹, VASP's lay within 9 cm⁻¹ of it."}, "notes": ["Its magnetic state has less symmetry than its space group, as has any distortion that comes with it, which can split modes, and where it makes two kinds of one named point, the softer is listed.", "Wavevectors q are in the reciprocal axes of the conventional cell.", "The remaining notes are on the crystal's structure and ground state.", "In our tests on five chlorides and bromides, the gap in r²SCAN with a U was up to 1.5 eV too narrow. We have tested no fluoride, whose gap may be several eV too narrow.", "r²SCAN+U can choose the wrong magnetic order, or give one to a crystal that really has none."], "caution": "Some of these results are doubtful; see the notes after them.", "values": {"conductivity_W_per_m_K": null}, "structure": {"cell": {"a": 10.172, "b": 3.637, "c": 6.538, "beta": 116.48}, "sites": [["Zn", "4i", 0.1759, 0, 0.6377], ["Ni", "2a", 0, 0, 0], ["F", "4i", 0.0062, 0, 0.7067], ["F", "4i", 0.297, 0, 0.4146], ["F", "4i", 0.3652, 0, 0.9208]], "relaxed_in": "r²SCAN+U (U = 2.4 eV on Ni)", "starting_structure": "a calculated one from the Alexandria database"}, "ground_state": {"method": "r²SCAN+U", "program": "our DFT code", "energy_above_hull_meV_per_atom": 105, "magnetic_order": "antiferromagnetic"}, "notes_on_the_results": {"notes": ["No conductivity was calculated, since the Boltzmann equation needs every phonon to be real.", "There are imaginary modes at 4 of the 8 wavevectors that were calculated. The lowest calculated mode is 45i cm⁻¹ at q = (1/2, 1/2, 0). It has 86% of its kinetic energy on F. F moves furthest. So the crystal would distort at 0 K, unless zero-point motion prevents it. Heat can make such a structure stable, which harmonic phonons can't show."]}, "run_times": {"this_property": ["Our DFT code, r²SCAN+U single point, 136 runs (spin-polarised): from 7 s (18 atoms, 48 k-points) to 31 s (36 atoms, 24 k-points) on 16 vCPUs (AMD EPYC), summing to 38 min.", "Our DFT code, PBEsol+U single point (18 atoms, 45 k-points, spin-polarised): 15 s on 4 vCPUs (AMD EPYC).", "Our DFT code, PBEsol+U single point (18 atoms, 175 k-points, spin-polarised): 14 s on 16 vCPUs (AMD EPYC).", "Our DFT code, PBEsol+U relaxation (18 atoms, 45 k-points, spin-polarised, 6 steps): 11 s on 16 vCPUs (AMD EPYC).", "Our DFT code, PBEsol+U single point with band energies, 2 runs (18 atoms, 175 k-points, spin-polarised): 22 s (bands at 37 k-points) and 31 s (bands at 190 k-points) on 16 vCPUs (AMD EPYC).", "Our DFT code, PBEsol+U DFPT permittivity and Born charges with their ground state (18 atoms, 45 k-points, further k-points of its own for the field's response, spin-polarised): 32 s on 16 vCPUs (AMD EPYC).", "phonopy, phonon spectrum and thermal properties from given force constants (9 atoms): 5 s on 4 vCPUs (Intel Xeon).", "phonopy, phonon density of states from given force constants (9 atoms): 3 s on 4 vCPUs (Intel Xeon).", "Together these used 11 vCPU-hours."]}}